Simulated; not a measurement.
{"formula": "BaPt3GaSi", "space_group": "Cmcm", "property": "relaxed structure and formation energy", "method": {"name": "r²SCAN", "program": "our DFT code", "known_error": "On alloys and other crystals with few anions or none in our tests, it missed measured formation enthalpies by 0.05 eV per atom and volumes by 1.5% on average. Its competing phases and elements may have used any of our builds. Put on one zero, their energies agreed within 0.13 meV per atom in nine of ten, but about one magnetic run in fifty ended in another state."}, "notes": ["A learned potential took the relaxation's first steps, and DFT finished it. No distortion of lower symmetry was looked for, except any that an order of spins or orbitals brings, so the crystal may be unstable against one.", "The values with spin–orbit coupling rest on a further run, with no atom moved. All the others leave it out. In our tests on six compounds, our DFT code and VASP differed by 0.01 eV per atom on average in the coupling's effect on the formation energy.", "The hull is built from a list of measured and predicted phases of these elements, in the same method. Most of those were relaxed by a learned potential and then loosely by DFT, which in a few left the potential's cell as it was.", "In our tests the cohesive energies of 22 transition metals missed by 0.4 eV per atom on average, and a compound carries its elements' errors in proportion.", "The states at the Fermi level are averaged over about 0.1 eV.", "A label such as Pt1 counts that element's sites, in the structure's order.", "The formation energy is relative to bcc Ba, fcc Pt, α-Ga and diamond Si.", "Our list of phases has no other structure of this formula, so none was compared."], "structure": {"cell": {"a": 5.818, "b": 14.162, "c": 6.445}, "sites": [["Ba", "4c", 0, 0.2503, 0.25], ["Pt", "4c", 0, 0.7347, 0.25], ["Pt", "8e", 0.2523, 0, 0], ["Ga", "4c", 0, 0.9092, 0.25], ["Si", "4c", 0, 0.5707, 0.25]], "relaxed_in": "r²SCAN", "before_relaxation": {"source": "a calculated one from the Alexandria database", "space_group": "Cmcm", "cell": {"a": 6.175, "b": 14.173, "c": 6.261}, "sites": [["Ba", "4c", 0, 0.2451, 0.25], ["Pt", "4c", 0, 0.7358, 0.25], ["Pt", "8e", 0.2556, 0, 0], ["Ga", "4c", 0, 0.9115, 0.25], ["Si", "4c", 0, 0.5712, 0.25]]}}, "values": {"formation_energy_eV_per_atom": -0.851, "energy_above_hull_meV_per_atom": 77, "cohesive_energy_eV_per_atom": 5.28, "band_gap_eV": 0.0, "states_at_fermi_level_per_eV_per_atom": 0.3, "unenhanced_sommerfeld_coefficient_mJ_per_K2_per_mol_of_atoms": 0.7, "density_g_per_cm3": 10.26, "volume_Å3_per_atom": 22.12, "magnetic_order": "none", "formation_energy_with_spin_orbit_eV_per_atom": -0.805, "band_gap_with_spin_orbit_eV": 0.0, "states_at_fermi_level_with_spin_orbit_per_eV_per_atom": 0.31, "dimensions_of_bonding": 3, "is_polar": false, "nearest_neighbours_Å": {"Pt–Si": 2.32, "Pt–Ga": 2.47, "Ba–Pt": 2.92}, "neighbours": {"Ba": "4 Pt (2 at 2.92 and 2 at 3.23 Å)", "Pt1": "1 Si at 2.32 Å, 1 Ga at 2.47 Å (Si–Pt–Ga 180°) and 4 Ba (2 at 2.92 and 2 at 3.23 Å)", "Pt2": "2 Si at 2.38 Å, 2 Ga at 2.53 Å and 2 Pt at 2.88 and 2.94 Å", "Ga": "5 Pt (1 at 2.47 and 4 at 2.53 Å) [distorted square pyramid]", "Si": "5 Pt (1 at 2.32 and 4 at 2.38 Å) [distorted square pyramid]"}, "shortest_distances_of_other_pairs_Å": {"Ba–Ga": 3.68, "Ga–Si": 3.7, "Si–Si": 3.79, "Ba–Si": 3.86}, "lowest_mixture_of_other_formulas": [{"formula": "BaPt3Ga2", "space_group": "P6/mmm", "share_of_atoms": 0.5, "formation_energy_eV_per_atom": -0.895, "structure_is_from": "OQMD"}, {"formula": "BaPt2Si2", "space_group": "C2/c", "share_of_atoms": 0.278, "formation_energy_eV_per_atom": -1.036, "structure_is_by_analogy": true}, {"formula": "Pt2Si", "space_group": "I4/mmm", "share_of_atoms": 0.125, "formation_energy_eV_per_atom": -0.769, "structure_is_from": "the Materials Project"}, {"formula": "Ba2Pt4Si", "space_group": "I-4m2", "share_of_atoms": 0.097, "formation_energy_eV_per_atom": -0.989, "structure_is_from": "our own calculations"}], "energy_above_that_mixture_meV_per_atom": 77}, "notes_on_the_results": {"notes": ["No lower state came from starting with parallel spins.", "Its electrons could fill whole bands, but these overlap the next by at least 1.88 eV."]}, "run_times": {"relaxation_and_ground_state": ["The learned potential PET-MAD, first guess at the structure, which DFT may not use (12 atoms): 14 s on 4 vCPUs (AMD EPYC).", "Our DFT code, r²SCAN single point, 5 runs (12 atoms): from 10 s (120 k-points, light settings) to 28 s (320 k-points) on 4 vCPUs (Intel Xeon), summing to 94 s.", "Our DFT code, r²SCAN relaxation, 2 runs (12 atoms, 160 k-points): 10 s (2 steps) and 19 s (9 steps) on 16 vCPUs (AMD EPYC).", "Our DFT code, r²SCAN single point with band energies (12 atoms, 160 k-points, bands at 166 k-points): 20 s on 16 vCPUs (Intel Xeon).", "Our DFT code, r²SCAN single point with density of states (12 atoms, 72 k-points, 576-point k-mesh for the density of states): 13 s on 16 vCPUs (AMD EPYC).", "Our DFT code, r²SCAN+SOC single point with density of states (12 atoms, 72 k-points, 576-point k-mesh for the density of states): 42 s on 16 vCPUs (Intel Xeon).", "Together these used 35 vCPU-minutes."]}}